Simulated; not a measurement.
{"formula": "Cs2UO2F4", "space_group": "C2/m", "property": "effective masses", "method": {"name": "r²SCAN without spin–orbit coupling or phonons, as the bare bands' conductivity masses, averaged over each edge's carriers at 300 K", "program": "The DFT code and BoltzTraP2 26.3.1"}, "notes": ["A carrier's mass is the harmonic mean over directions.", "The distance to the next band is the least at one k-point, among the states within 0.1 eV of the edge.", "A density-of-states mass gives the effective density of states at 300 K, and can lie under the conductivity mass where a band isn't parabolic.", "Values are capped at 50 mₑ. A heavier mass is only rough, and the interpolation's noise can make it far too light.", "In reality an actinide's 5f bands are much changed by spin–orbit coupling and by correlation, which are left out, so the figures for any edge that is made of them are only a rough guide.", "Coordinates of k are in the reciprocal axes of the conventional cell.", "The remaining notes are on the crystal's structure and ground state.", "Where empty 5f levels set the gap, that in r²SCAN can be far narrower than a hybrid functional's, and we haven't tested it against measurement.", "With spin–orbit coupling a gap in r²SCAN is usually too narrow, so it needn't be nearer the real one than the gap without."], "caution": "Some of these results are doubtful; see the notes after them.", "values": {"electron_mass_mₑ": "over 50", "electron_masses_by_direction_mₑ": {"along c": 48, "along b": "over 50", "normal to the bc plane": "over 50"}, "electron_density_of_states_mass_mₑ": 36, "effective_density_of_conduction_states_at_300_K_per_cm3": 5.4e+21, "conduction_bottom_at": "zone-boundary point k = (1, 0, −0.5)", "distance_to_the_next_conduction_band_eV": 0.32, "hole_mass_mₑ": 18, "hole_masses_by_direction_mₑ": {"along [101]": 8.5, "along b": 28, "at 22° from c": "over 50"}, "hole_density_of_states_mass_mₑ": 13, "effective_density_of_valence_states_at_300_K_per_cm3": 1.2e+21, "valence_top_at": "zone-boundary point k = (1, 0, 0)", "distance_to_the_next_valence_band_eV": 0.85}, "structure": {"cell": {"a": 11.098, "b": 6.678, "c": 4.981, "beta": 91.66}, "sites": [["Cs", "4i", 0.3361, 0, 0.6966], ["U", "2a", 0, 0, 0], ["O", "4i", 0.1317, 0, 0.2252], ["F", "8j", 0.0856, 0.2438, 0.7776]], "relaxed_in": "r²SCAN", "starting_structure": "a calculated one, made by putting other elements into a structure from the Materials Project or the Crystallography Open Database and relaxing it with the learned potential PET-OMat"}, "ground_state": {"method": "r²SCAN", "program": "dft", "energy_above_hull_meV_per_atom": 0, "magnetic_order": "none"}, "notes_on_the_results": {"notes": ["Electrons, whose edge lies at the zone-boundary point k = (1, 0, −0.5): 47.6 mₑ along c, 2700 along b and 9100 normal to the bc plane, with a harmonic mean of 140. Their density-of-states mass, with all bands and valleys, is 35.8 mₑ. At the edge's own wavevector, the next band lies 0.37 eV higher. Among the states within 0.1 eV of the edge, that vertical distance falls to about 0.32 eV.", "Holes, whose edge lies at the zone-boundary point k = (1, 0, 0): 8.46 mₑ along [101], 27.6 along b and 60 at 22° from c, with a harmonic mean of 17.5. Their density-of-states mass, with all bands and valleys, is 13.4 mₑ. At the edge's own wavevector, the next band lies 0.94 eV lower. Among the states within 0.1 eV of the edge, that vertical distance falls to about 0.85 eV."], "on_the_method": {"known_error": "We have no test on bands as narrow as its electrons' and holes', whose masses depend strongly on the functional, and whose real carriers often hop as small polarons."}}, "run_times": {"this_property": ["r²SCAN single point with band energies, 2 runs (9 atoms, 48 k-points): 15 s (bands at 122 k-points) and 17 s (bands at 86 k-points) on 4 vCPUs (Intel Xeon).", "r²SCAN single point with band energies, 2 runs (9 atoms, 48 k-points, bands at 320 k-points): 14 to 17 s each on 16 vCPUs (Intel Xeon).", "BoltzTraP2, band interpolation and Boltzmann transport (9 atoms, 3 bands, 168 irreducible k-points): 3 s on 4 vCPUs (Intel Xeon).", "Together these used 11 vCPU-minutes."]}}